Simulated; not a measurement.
{"formula": "ScTiAs", "space_group": "P4/nmm", "property": "magnetic moments under pressure", "method": {"name": "r²SCAN, from cells of slightly less and more volume with the shape and atoms relaxed, at 0 K", "program": "dft", "known_error": "In our tests of r²SCAN on three strongly magnetic metals, the net moment's fall with pressure was within 12% of the measured one in two of them, but three times too small in YFe₂, and in 29 crystals whose d ln m/d ln V was 1 or more, another meta-GGA found no magnetic order in half, and typically differed by a factor of two in the rest."}, "caution": "The crystal's structure or ground state is in some doubt; see the notes after the results.", "structure": {"origin_choice": 2, "cell": {"a": 3.831, "c": 7.293}, "sites": [["Sc", "2c", 0.25, 0.25, 0.3542], ["Ti", "2a", 0.75, 0.25, 0], ["As", "2c", 0.25, 0.25, 0.7381]], "relaxed_in": "r²SCAN", "starting_structure": "a calculated one from the Alexandria database"}, "values": {"log_moment_slope_with_log_volume": 2.85, "hydrostatic_bulk_modulus_GPa": 115}, "ground_state": {"method": "r²SCAN", "program": "dft", "energy_above_hull_meV_per_atom": 0, "magnetic_order": "antiferromagnetic", "kind_of_order_is_decided_in_this_method": false}, "notes_on_the_results": {"notes": ["With 2% less and more volume (steps of 0.02 in ln V), and the shape and atoms relaxed, in the same magnetic order, the pressure changes by +2.39 and −2.20 GPa, which is a bulk modulus of 115 GPa. Each 1% of volume changes a by 0.35% and c by 0.29%.", "The integral of the spin density's size, which is 0.20 μB per atom, changes by −5.51% when squeezed and by +5.90% when stretched, so d ln m/d ln V is 2.85.", "The remaining notes are on the crystal's structure and ground state.", "The magnetic order is undecided, since the lowest states are too close to rank with confidence. DFT often gives a metal weak moments that the real one lacks, so this one's may not be real."]}, "run_times": {"this_property": ["r²SCAN relaxation in a fixed cell, 7 runs (12 atoms, 400 k-points, spin-polarised): from 50 s to 82 s (both of those: 3 steps) on 16 vCPUs (Intel Xeon), summing to 8.0 min."]}}